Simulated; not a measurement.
{"formula": "Sr2PdHfO6", "space_group": "Fm-3m", "property": "refractive index and optical absorption", "method": {"name": "r²SCAN by independent particles, moved to HSE06's gap, without excitons, local fields, phonons or spin–orbit coupling", "program": "dft", "known_error": "In our tests on 54 crystals with direct gaps over 1.2 eV, it missed the refractive index measured below the gap by 3% on average, while Abbe numbers were about a quarter too high, and absorption near the edge was often only half the measured."}, "notes": ["If this gap lies between the filled and the empty d levels of Pd, excitations within that shell can absorb light far below it.", "The onsets share the error of HSE06's gap. We have no test on such crystals, and in our tests on nine compounds of Pd, Pt or Ir without moments, none an oxide, fluoride or chloride, HSE06 missed the measured gap by 0.3 eV on average, either way.", "The remaining notes are on the crystal's structure and ground state.", "In our tests on compounds of Rh, Ir, Pd, Pt or Au with oxygen or a halogen, the gap in r²SCAN was typically 30 to 50% narrower than HSE06's, which may itself be too wide."], "structure": {"cell": {"a": 8.019}, "sites": [["Sr", "8c", 0.25, 0.25, 0.25], ["Pd", "4a", 0, 0, 0], ["Hf", "4b", 0.5, 0.5, 0.5], ["O", "24e", 0.246, 0, 0]], "relaxed_in": "r²SCAN", "starting_structure": "a calculated one from the Alexandria database"}, "values": {"refractive_index_at_long_wavelengths": 2.23, "electronic_permittivity": 4.99, "refractive_index_at_589_nm": 2.33, "abbe_number": 17, "onset_of_direct_absorption_at_1_per_μm_eV": 3.42, "onset_above_band_gap_eV": 0.19, "onset_of_direct_absorption_at_10_per_μm_eV": 3.96, "direct_absorption_at_589_nm_per_μm": 0, "efficiency_of_an_ideal_solar_cell_0.5_μm_thick_by_direct_absorption_percent": 1.7}, "ground_state": {"method": "r²SCAN", "program": "dft", "energy_above_hull_meV_per_atom": 14, "magnetic_order": "none"}, "notes_on_the_results": {"notes": ["Every transition is moved up by 1.42 eV, which makes the least direct gap 3.23 eV, as in HSE06. That is also its band gap.", "The transition across r²SCAN's least direct gap, at X, is forbidden or nearly so: its Kane energy 2|p|²/m is under 0.01 eV. The first transition at that point whose mean Kane energy is 1 eV or more lies 1.20 eV higher.", "Up to 10 eV, the mean ε₂, smoothed by 0.1 eV, has peaks of 7.0 at 4.4 eV, 8.1 at 5.6 eV, 4.3 at 6.6 eV and 6.6 at 8.5 eV.", "The remaining notes are on the crystal's structure and ground state.", "The crystal lies 14 meV per atom above another structure of this formula, one built by analogy with a form of Sr₂HfSnO₆, in space group P2_1/c."]}, "run_times": {"this_property": ["HSE06 single point (10 atoms, 4×4×4 k-mesh): 8 s on 16 vCPUs (AMD EPYC).", "r²SCAN single point with independent-particle optics (10 atoms, 5×5×5 k-mesh, 100 bands, k·p interpolation between the k-points): 26 s on 4 vCPUs (AMD EPYC).", "r²SCAN single point with independent-particle optics (10 atoms, 5×5×5 k-mesh, 1 k-point for the optics, 35 empty bands): 8 s on 4 vCPUs (AMD EPYC).", "Together these used 4.4 vCPU-minutes."]}}